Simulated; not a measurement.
{"formula": "Li4Cr3VO8", "space_group": "P2/m", "property": "electric field gradients and quadrupole couplings", "method": {"name": "r²SCAN+U (U = 1 eV on Cr and 1 eV on V)", "program": "dft", "known_error": "In our tests on 74 crystals, none a known magnet or with a U, 83 quadrupole couplings lay typically 10% from the measured ones, but small ones can be far off, and in four salts with nearly degenerate d orbitals Fe's Mössbauer splittings were mostly 1.6 to 3 times too large."}, "notes": ["The gradients are for atoms at rest. Vzz is the tensor's principal value of largest size. A coupling is the size of eQVzz/h, for the isotope's tabulated quadrupole moment Q (Stone, IAEA, INDC(NDS)-0833, 2021). A site's number counts its element's sites in the structure's order.", "The remaining notes are on the crystal's structure and ground state.", "In our tests on oxides, the gap in r²SCAN with a U missed measured ones by 0.5 eV on average, and was about as often too wide as too narrow.", "r²SCAN+U can choose the wrong magnetic order, or give one to a crystal that really has none."], "caution": "Some of these results are doubtful; see the notes after them.", "structure": {"cell": {"a": 5.035, "b": 5.824, "c": 5.088, "beta": 109.35}, "sites": [["Li", "1a", 0, 0, 0], ["Li", "1b", 0, 0.5, 0], ["Li", "2j", 0.5, 0.2463, 0], ["Cr", "1g", 0.5, 0, 0.5], ["Cr", "2k", 0, 0.2494, 0.5], ["V", "1h", 0.5, 0.5, 0.5], ["O", "2m", 0.2438, 0, 0.7266], ["O", "2n", 0.2359, 0.5, 0.7294], ["O", "4o", 0.2571, 0.2477, 0.2724]], "relaxed_in": "r²SCAN+U (U = 1 eV on Cr and 1 eV on V)", "starting_structure": "a calculated one from the Materials Project"}, "values": {"sites": {"Li1": {"Vzz_1e21_V_per_m2": 0.033, "asymmetry": 0.33, "isotope": "7Li", "quadrupole_coupling_size_MHz": 0.032, "highest_NQR_line_MHz": 0.016}, "Li2": {"Vzz_1e21_V_per_m2": 0.057, "asymmetry": 0.96, "isotope": "7Li", "quadrupole_coupling_size_MHz": 0.055, "highest_NQR_line_MHz": 0.032}, "Li3": {"Vzz_1e21_V_per_m2": 0.037, "asymmetry": 0.09, "isotope": "7Li", "quadrupole_coupling_size_MHz": 0.036, "highest_NQR_line_MHz": 0.018}, "Cr1": {"Vzz_1e21_V_per_m2": -0.151, "asymmetry": 0.32, "isotope": "53Cr", "quadrupole_coupling_size_MHz": 0.547, "highest_NQR_line_MHz": 0.278}, "Cr2": {"Vzz_1e21_V_per_m2": 0.42, "asymmetry": 0.84, "isotope": "53Cr", "quadrupole_coupling_size_MHz": 1.52, "highest_NQR_line_MHz": 0.843}, "V": {"Vzz_1e21_V_per_m2": 7.85, "asymmetry": 0.61, "Vzz_axis": "at 55° to its shortest bond (to O)", "isotope": "51V", "quadrupole_coupling_size_MHz": 9.87, "highest_NQR_line_MHz": 2.03}, "O1": {"Vzz_1e21_V_per_m2": -1.32, "asymmetry": 0.11, "isotope": "17O", "quadrupole_coupling_size_MHz": 0.817, "highest_NQR_line_MHz": 0.245}, "O2": {"Vzz_1e21_V_per_m2": -1.5, "asymmetry": 0.34, "isotope": "17O", "quadrupole_coupling_size_MHz": 0.926, "highest_NQR_line_MHz": 0.272}, "O3": {"Vzz_1e21_V_per_m2": -1.56, "asymmetry": 0.25, "isotope": "17O", "quadrupole_coupling_size_MHz": 0.963, "highest_NQR_line_MHz": 0.285}}}, "ground_state": {"method": "r²SCAN+U", "program": "dft", "energy_above_hull_meV_per_atom": 5, "magnetic_order": "antiferromagnetic", "kind_of_order_is_decided_in_this_method": false}, "notes_on_the_results": {"notes": ["By Löwdin's projections, V's d orbitals hold 3.33 electrons, and dxy + dx²−y² − (dxz + dyz)/2 − dz² is +0.47, with z along the axis of Vzz. These counts move charge from anions to cations, so they compare only between sites with like neighbours, and to about 0.03 electron. A positive imbalance makes Vzz more positive, but uneven p orbitals, which aren't counted, often outweigh it.", "The gradients are those of the magnetic state, whose order, uneven filling of the orbitals or slight distortion can give a site a gradient or an asymmetry that the structure's symmetry forbids. Where it makes a site's atoms differ, the largest is given. Vzz runs from −0.29 to +0.42 at Cr2 and from −1.56 to −1.50 at O3. An NQR line leaves out the hyperfine field of that order, which would split it.", "Where the asymmetry is near 1, Vzz's sign and axis say little.", "The remaining notes are on the crystal's structure and ground state.", "The magnetic order is undecided, since the lowest states are too close to rank with confidence.", "The gap depends on the order: in r²SCAN+U and on the same k-points, another state, with a net moment of 1.0 μB per formula unit, has a gap that is 0.28 eV narrower.", "In its magnetic order, a distortion shifts atoms by up to 0.02 Å, which is averaged out in the structure that is given.", "The electrons with a U may settle in several states, and this is the lowest that a search found in this cell."]}, "run_times": {"this_property": ["r²SCAN+U single point with electric field gradients (32 atoms, 160 k-points, spin-polarised): 68 s on 16 vCPUs (Intel Xeon).", "r²SCAN+U single point (32 atoms, 160 k-points, spin-polarised): 71 s on 16 vCPUs (Intel Xeon).", "Together these used 37 vCPU-minutes."]}}